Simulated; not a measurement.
{"subject": "Diffusion of one Ru adatom on Cu(100) with a quarter monolayer of O", "series": ["Adatoms on Cu(100) with a quarter monolayer of O, in which the adatom changes", "Ru adatoms on Cu(100), with a quarter monolayer of an adsorbate, in which the adsorbate changes"], "substrate": "The cell has Cu₈₀O₄ and one adatom, in 10.07 × 10.07 Å at 90°, and is 23.8 Å high. It was cut from the fcc crystal (a = 3.561 Å in r²SCAN+rVV10), with close-packed rows along x, and its lowest 32 atoms are held. The added element's arrangement is a chosen model, p(2×2) and begun in the fourfold hollows, and wasn't compared with others, such as mixed, clustered or misfitted ones. The clean slab was relaxed in each semilocal method, also from one random shake, which found nothing lower by over 0.02 eV. No other reconstruction was tried, whatever the real face does.", "method": {"r²SCAN+rVV10": "Plane-wave PAW in the DFT code, with a cutoff of 570 eV (the middle of a smooth one), 3 × 3 k-points centred on Γ, Gaussian smearing of 0.15 eV extrapolated to zero, and a dipole correction. Spin is collinear, with a free moment. Each site and saddle is converged to 0.03 eV/Å on DFT's own forces, and each saddle's DFT curvature along its path is negative or nearly zero, unless a doubt says otherwise. Forces had an SCF tolerance of 1e-6 eV an atom, which is looser than the default. Each energy had the default, and the program's search for lower electronic states.", "PBEsol": "Converged in the same way at its own lattice constant (+0.1%), with a cutoff of 510 eV. r²SCAN+rVV10's points didn't give its barriers, so it had a search of its own, from those paths.", "RPBE": "Converged in the same way at its own lattice constant (+3.2%), with a cutoff of 510 eV. r²SCAN+rVV10's points didn't give its barriers, so it had a search of its own, from those paths.", "search": "The learned potential PET-MAD-S v1.6.0, corrected to this case's 27 r²SCAN+rVV10 points, proposed the structures. From 9 unlike places it found 3 sites and traced 10 paths between sites. Exchange with the surface's atoms isn't covered. Every energy here is DFT's, but which sites a saddle joins, and the stability of each point in other directions, rest on that corrected potential.", "left_out": "The energies have no zero-point or thermal part, and no spin–orbit coupling. The cell is neutral, and the surface has no defects but those named."}, "known_errors": ["No measurement on a strained, capped, alloyed or partly covered metal was compared. Against 87 measured barriers on flat faces, mostly of metals, r²SCAN+rVV10's median error is 26% (0.08 eV), more often too high than too low, which misses our mark of 20%. Between cases that share an adatom or a substrate and differ by over 0.1 eV, it has the right order in 169 of 186 pairs, with a mean error of 47% of the mean difference. The measurements have errors too, and those of different laboratories sometimes differ severalfold. On the 67 that all three have, the median errors are 25% in r²SCAN+rVV10, 26% in PBEsol and 19% in RPBE.", "Against 26 measured adsorption energies of metal atoms, nearly all on metals, r²SCAN+rVV10's median error is 26% (0.53 eV; always guessing the measured median gives 15%), and it binds too strongly in 21. That misses our mark of 10%.", "A harder search from other starts, begun on another potential, was made for 24 random cases of this sort. It changed none of 31 barriers by over 0.03 eV, and 2 more had a value in only one of the searches. Rearranged structures are only met by chance, and it met one over 0.1 eV below the usual search's lowest in 1 of those cases. In one its lowest site was 1.6 eV (20%) higher.", "In 15 random cases on flat metals, two more layers with a finer k-mesh and more vacuum changed barriers by a mean of 0.01 eV (2% of their mean size) and at most 0.03 eV, and adsorption energies by a mean of 0.04 eV (1% or less of their mean size) and at most 0.14 eV. In 1 case the larger cell gave no barrier. In one more the two cells' lowest sites were unlike structures, 2.8 eV apart.", "In 11 random cases on flat metals, a wider cell changed barriers by a mean of 0.01 eV (3% of their mean size) and at most 0.07 eV, and adsorption energies by a mean of 0.04 eV (1% of their mean size) and at most 0.11 eV. In one more the two cells' lowest sites were unlike structures, 1.1 eV apart."], "meanings": "An adsorption energy is from the clean slab and the free atom, and is negative where the atom binds. A barrier for hopping is the highest saddle on the lowest route that was found from the adatom's lowest site to a copy of it, less that site's energy. A structure counts as rearranged, and not as a site, if an atom of the slab has left its place, or if the adatom lies over 2 Å below where it would touch the slab from above (by covalent radii). The capping O isn't counted in that height, so a site may lie between the caps or under them. At a site the O may have moved to the next hollow, but not off the slab.", "doubts": ["Some of these results are doubtful; see the notes after them."], "energies_eV": {"adsorption energy": {"r²SCAN+rVV10": -4.152}, "adsorption energy in the rearranged structure": {"r²SCAN+rVV10": -4.643}}, "not_found": ["The barrier for hopping in the easiest direction isn't given in r²SCAN+rVV10, as r²SCAN+rVV10's lowest route runs below the site from which it starts, by 0.10 eV on the corrected potential, so the atom may be trapped on the way. That route's top lies 0.90 eV above the site.", "The barrier for hopping in the easiest direction isn't given in PBEsol, as PBEsol's lowest route runs below the site from which it starts, by 0.56 eV on the corrected potential, so the atom may be trapped on the way. That route's top lies 0.77 eV above the site.", "The barrier for hopping in the easiest direction isn't given in RPBE, as two of its searches gave 0.65 and 1.44 eV, and which is right wasn't settled.", "The adsorption energy isn't given in PBEsol. Near r²SCAN+rVV10's site it converged to -5.85 eV, in a structure that its search didn't count as a site, and the lowest one that it did count has -4.76 eV.", "The adsorption energy isn't given in RPBE. Near r²SCAN+rVV10's site it converged to -4.93 eV, in a structure that its search didn't count as a site, and the lowest one that it did count has -3.55 eV."], "sites_and_saddles_in_r²SCAN+rVV10": {"lowest site": {"nearest_neighbours_A": "1 O at 1.81, 1 O at 1.82, 2 Cu at 2.39, 1 Cu at 2.78, 1 Cu at 2.80", "height_over_the_clean_slab's_outermost_atom_A": 0.89, "most_displaced_atom_of_the_slab": "O, by 1.62 Å, with its neighbours 1 Ru at 1.82, 1 Cu at 1.99, 1 Cu at 2.01 Å", "adatom's_Bader_charge_e": 0.81, "adatom's_Hirshfeld_moment_muB": 0.53, "cell's_moment_muB": 0.67, "change_in_the_work_function_eV": -0.1, "atoms_around_the_adatom_A": "Ru 0.00 0.00 0.00; O -1.57 0.89 -0.07; O 1.82 -0.04 -0.03; Cu -0.65 -1.42 -1.81; Cu -0.63 1.38 -1.85; Cu 1.93 1.25 -1.57; Cu 1.93 -1.33 -1.53; Cu 0.68 -0.03 -3.44; Cu -3.07 1.19 -1.54; Cu -3.13 -1.32 -1.75; Cu -1.87 -0.03 -3.49"}, "saddle of the hop, whose barrier isn't given": {"energy_over_the_lowest_site_eV": 0.896, "nearest_neighbours_A": "1 O at 1.83, 1 Cu at 2.36, 1 Cu at 2.45", "height_over_the_clean_slab's_outermost_atom_A": 1.05, "most_displaced_atom_of_the_slab": "O, by 1.37 Å, with its neighbours 1 Ru at 1.83, 1 Cu at 1.96, 1 Cu at 2.03 Å", "adatom's_Bader_charge_e": 0.48, "adatom's_Hirshfeld_moment_muB": 2.17, "cell's_moment_muB": 2.68, "change_in_the_work_function_eV": -0.44, "adatom's_rough_share_of_the_motion_along_the_path": 0.77, "atoms_around_the_adatom_A": "Ru 0.00 0.00 0.00; O 1.25 -1.30 -0.31; Cu -1.24 -0.10 -2.00; Cu 1.51 -0.10 -1.93; Cu -1.19 2.36 -1.78; Cu 1.33 2.33 -1.73; Cu -1.18 -2.58 -1.88; Cu 1.35 -2.64 -1.73; O 0.07 3.67 -1.02; Cu 0.13 1.16 -3.64; Cu 0.13 -1.38 -3.64; Cu -3.64 -0.10 -1.85"}, "rearranged structure": {"energy_over_the_lowest_site_eV": -0.491, "nearest_neighbours_A": "2 O at 1.74, 2 Cu at 2.49, 2 Cu at 2.54", "height_over_the_clean_slab's_outermost_atom_A": 0.9, "most_displaced_atom_of_the_slab": "O, by 4.23 Å, with its neighbours 1 Ru at 1.74 Å", "adatom's_Bader_charge_e": 0.93, "adatom's_Hirshfeld_moment_muB": 0.0, "change_in_the_work_function_eV": 0.1, "atoms_around_the_adatom_A": "Ru 0.00 0.00 0.00; O 1.19 1.21 0.38; O -1.18 -1.22 0.38; Cu -1.28 1.27 -1.72; Cu 1.28 -1.27 -1.72; Cu 1.42 1.38 -1.59; Cu -1.42 -1.38 -1.59; Cu 0.00 0.00 -3.39"}}, "in_the_other_searches": {"PBEsol": {"lowest site": {"nearest_neighbours_A": "1 O at 1.81, 2 Cu at 2.38, 2 Cu at 2.64", "size_of_the_adatom's_moment_muB": 1.31}, "saddle of the easiest hop": {"nearest_neighbours_A": "1 O at 1.78, 1 Cu at 2.36, 1 Cu at 2.37", "size_of_the_adatom's_moment_muB": 1.63}}, "RPBE": {"lowest site": {"nearest_neighbours_A": "1 O at 1.82, 2 Cu at 2.45, 2 Cu at 2.75", "size_of_the_adatom's_moment_muB": 1.53}, "saddle of the easiest hop": {"place": "0.6 Å from a fourfold hollow", "nearest_neighbours_A": "1 Cu at 2.40, 2 Cu at 2.53, 1 O at 2.61, 1 Cu at 2.69", "size_of_the_adatom's_moment_muB": 2.34}}}, "clean_surface": {"work_function_eV": {"r²SCAN+rVV10": 5.12, "PBEsol": 5.13, "RPBE": 4.9}, "top_layer's_d_band_centre_from_the_Fermi_level_eV": {"r²SCAN+rVV10": {"Cu": -2.58}}}, "free_atom": {"moment_muB": {"r²SCAN+rVV10": 4.0, "PBEsol": 4.0, "RPBE": 4.0}}, "notes_on_the_results": {"doubts": ["PBEsol converged on a lower minimum than the one given, which the search's last paths don't include, so it may have missed a lower site.", "The search met a structure in which the atom has gone beneath the surface, or displaced or reacted with its atoms, and which is 0.49 eV lower in r²SCAN+rVV10, 1.17 eV lower in PBEsol and 1.38 eV lower in RPBE. So any barriers are those of a metastable adatom, and the barrier to that structure, which wasn't calculated, may be lower.", "In r²SCAN+rVV10, PBEsol and RPBE a path between sites that is lower than the hop leads down into a rearranged structure, on the corrected potential. It wasn't counted as a hop, so the atom may well sink or react before it hops, and no rates are given.", "The methods give the adatom unlike spins at its lowest site, with 0.5 μB in r²SCAN+rVV10, 1.3 μB in PBEsol and 1.5 μB in RPBE."]}, "run_times": ["r²SCAN+rVV10 relaxation of a bulk metal in the DFT code (1 atoms): 8 s on 8 vCPUs (AMD EPYC).", "r²SCAN+rVV10 relaxation of a clean slab (84 atoms): 575 s on 16 vCPUs (AMD EPYC).", "search for sites and paths on the learned potential PET-MAD-S v1.6.0 (85 atoms): 424 s on 8 vCPUs (Intel Xeon).", "r²SCAN+rVV10 single points that steer the search in the DFT code, 11 runs (85 atoms): 167 to 821 s each on 16 vCPUs (AMD EPYC, AMD EPYC 9755, Intel Xeon).", "search for sites and paths on the learned potential PET-MAD-S v1.6.0, corrected to the DFT points so far, 11 runs (85 atoms): 372 to 1,822 s each on 8 vCPUs (AMD EPYC, Intel Xeon).", "r²SCAN+rVV10 points that settle a minimum, and its search for lower states, in the DFT code, 2 runs (85 atoms): 1,020 to 1,039 s each on 16 vCPUs (AMD EPYC, Intel Xeon).", "r²SCAN+rVV10 points that settle a saddle, and its search for lower states, in the DFT code (85 atoms): 81 s on one H100.", "r²SCAN+rVV10 single point of a clean slab, with the search for lower states, in the DFT code (84 atoms): 527 s on 16 vCPUs (AMD EPYC).", "r²SCAN+rVV10 states of a free atom in the DFT code (1 atoms): 60 s on 8 vCPUs (AMD EPYC).", "r²SCAN+rVV10 single points for the adatom's vibrations in the DFT code (85 atoms): 2,308 s on 16 vCPUs (Intel Xeon).", "r²SCAN+rVV10 single points for the adatom's vibrations in the DFT code (85 atoms): 70 s on one H100.", "PBEsol relaxation of a bulk metal in the DFT code (1 atoms): 7 s on 8 vCPUs (AMD EPYC).", "PBEsol relaxation of a clean slab, 2 runs (84 atoms): 32 to 338 s each on 16 vCPUs (AMD EPYC).", "PBEsol single point of a clean slab, with the search for lower states, in the DFT code (84 atoms): 331 s on 16 vCPUs (AMD EPYC).", "PBEsol states of a free atom in the DFT code (1 atoms): 14 s on 8 vCPUs (AMD EPYC).", "PBEsol points that settle a minimum, and its search for lower states, in the DFT code (85 atoms): 1,766 s on 16 vCPUs (Intel Xeon 6975P-C).", "PBEsol points that settle a saddle, and its search for lower states, in the DFT code, 2 runs (85 atoms): 49 to 57 s each on one H100.", "PBEsol single points that steer the search in the DFT code, 5 runs (85 atoms): 18 to 22 s each on one H100.", "PBEsol points that settle a minimum, and its search for lower states, in the DFT code, 4 runs (85 atoms): 37 to 74 s each on one H100.", "RPBE relaxation of a bulk metal in the DFT code (1 atoms): 6 s on 8 vCPUs (AMD EPYC).", "RPBE relaxation of a clean slab, 2 runs (84 atoms): 24 to 418 s each on 16 vCPUs (AMD EPYC).", "RPBE single point of a clean slab, with the search for lower states, in the DFT code (84 atoms): 414 s on 16 vCPUs (AMD EPYC).", "RPBE states of a free atom in the DFT code (1 atoms): 18 s on 8 vCPUs (AMD EPYC).", "RPBE points that settle a minimum, and its search for lower states, in the DFT code (85 atoms): 2,391 s on 16 vCPUs (Intel Xeon).", "RPBE points that settle a saddle, and its search for lower states, in the DFT code, 2 runs (85 atoms): 60 to 105 s each on one H100.", "RPBE single points that steer the search in the DFT code, 7 runs (85 atoms): 12 to 23 s each on one H100.", "RPBE points that settle a minimum, and its search for lower states, in the DFT code, 2 runs (85 atoms): 46 to 52 s each on one H100.", "r²SCAN+rVV10 points that settle a minimum, and its search for lower states, in the DFT code (85 atoms): 57 s on one H100."]}